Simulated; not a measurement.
{"formula": "Ac2MgCoO6", "space_group": "Fm-3m", "property": "refractive index and optical absorption", "method": {"name": "r²SCAN+U by independent particles, moved to HSE06's gap, without excitons, local fields, phonons or spin–orbit coupling", "program": "dft", "known_error": "We have no test on magnets, and in our tests on 54 other crystals with direct gaps over 1.2 eV, it missed the refractive index measured below the gap by 3% on average."}, "notes": ["In a magnet one shift for all transitions is crude, and those within an ion's own shell, which colour many such crystals, are missing. Its magnetic order, with its orbitals, has less symmetry than the given structure, and so adds to any difference between polarisations. Domains, or warmth, would average that part out.", "The onsets share the error of HSE06's gap. In our tests on 44 magnetic insulators of 3d metals, HSE06 missed the measured gap, mostly an edge of absorption, by 0.7 eV on average, and was usually too wide.", "The remaining notes are on the crystal's structure and ground state.", "In our tests on oxides, the gap in r²SCAN with a U missed measured ones by 0.5 eV on average, and was about as often too wide as too narrow.", "With spin–orbit coupling a gap in r²SCAN+U is usually too narrow, so it needn't be nearer the real one than the gap without.", "r²SCAN+U can choose the wrong magnetic order, or give one to a crystal that really has none."], "caution": "Some of these results are doubtful; see the notes after them.", "structure": {"cell": {"a": 7.825}, "sites": [["Mg", "4a", 0, 0, 0], ["Co", "4b", 0.5, 0.5, 0.5], ["Ac", "8c", 0.25, 0.25, 0.25], ["O", "24e", 0.2597, 0, 0]], "relaxed_in": "r²SCAN+U (U = 2.3 eV on Co)", "starting_structure": "a calculated one from the Alexandria database"}, "values": {"refractive_index_at_long_wavelengths": 2.29, "electronic_permittivity": 5.25, "refractive_index_at_589_nm": 2.43, "abbe_number": 9.7, "onset_of_direct_absorption_at_1_per_μm_eV": 2.85, "onset_above_band_gap_eV": 0.01, "onset_of_direct_absorption_at_10_per_μm_eV": 3.15, "direct_absorption_at_589_nm_per_μm": 0, "efficiency_of_an_ideal_solar_cell_0.5_μm_thick_by_direct_absorption_percent": 6.3}, "ground_state": {"method": "r²SCAN+U", "program": "dft", "energy_above_hull_meV_per_atom": 0, "magnetic_order": "antiferromagnetic"}, "notes_on_the_results": {"notes": ["Every transition is moved up by 1.00 eV, which makes the least direct gap 2.84 eV, as in HSE06. That is also its band gap.", "The transition across r²SCAN+U's least direct gap is forbidden or nearly so: its Kane energy 2|p|²/m is under 0.01 eV. The first transition at that point whose mean Kane energy is 1 eV or more lies 1.63 eV higher.", "The polarisations' onsets lie close together: their spread, from where one reaches 1 per μm to where all do, is 0.02 eV.", "Up to 10 eV, the mean ε₂, smoothed by 0.1 eV, has peaks of 5.2 at 4.3 eV and 3.2 at 6.1 eV.", "Sunlight (AM1.5G) offers 2.8 mA/cm² above the band gap of 2.84 eV, of which a film 500 nm thick on a mirror, with no reflection at its front, absorbs 2.7. With only the radiative loss of a perfect absorber with that gap, a film's efficiency would be 6.3%.", "The order of its spins splits polarisations that the given structure makes alike, so the spread of the onsets is unsure, and the birefringence may owe something to that order.", "Spin–orbit coupling, which is left out, narrows the band gap by an estimated 0.12 eV, and may move the onsets by as much. The Abbe number would be lower, with the edge so near to blue light."]}, "run_times": {"this_property": ["HSE06 single point (20 atoms, 32 k-points, spin-polarised): 90 s on 16 vCPUs (Intel Xeon).", "r²SCAN+U single point with independent-particle optics, 2 runs (20 atoms, 200 k-points, spin-polarised): 71 s (1 k-point for the optics, 86 empty bands) and 19 min (113 empty bands, k·p interpolation between the k-points) on 16 vCPUs (Intel Xeon).", "Together these used 5.8 vCPU-hours."]}}